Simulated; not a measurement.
{"property": "binding energies and charge levels of a defect pair", "host": "zinc-blende ZnS", "formula": "ZnS", "space_group": "F-43m", "defect": "Al on a site of Zn next to an interstitial H", "symbol": "Al_Zn–H_i", "method": "The defects' values and the gaps are calculated by DFT, and not measured. The main ones are the hybrid HSE06's, with r²SCAN's beside them where those were obtained. The program is the DFT code, a plane-wave PAW code, at 420 eV, with one mean-value k-point in each supercell. In every functional the cell is held at r²SCAN's lattice, and the host's sites and the distances between them are r²SCAN's. At each charge r²SCAN relaxed many starts in the small cell (sites, bonds made or broken, spins and random moves), and the best of those in the main cell. HSE06 then relaxed the best few at the charges that might be stable, with further starts where a carrier might settle on one atom. Charged cells have Kumagai and Oba's correction (Phys. Rev. B 89, 195205), by our own code, with the static permittivity. Band edges are the perfect crystal's in the same functional, a hybrid's from a coarse mesh plus r²SCAN's change to a fine one, and they aren't shifted to the measured gap. As a check of the size, r²SCAN's lowest structures were relaxed again in the large cell. There is no spin–orbit coupling, dispersion term or vibrational energy. Each run's spin is collinear and fixed. Open shells with no net spin were tried only on dangling bonds in a covalent crystal, or where some moments had turned over by themselves. Holes on separate anions were mostly tried only with parallel spins, so their net spin is undecided.", "known_error": "Against 60 measured levels of pairs, most of them in Si and none a deep one in an oxide, this method's HSE06 missed by 0.09 eV on average and by at most 0.42, so close levels or spins may be in the wrong order, and 14 of the 60 came out metastable or at or beyond a band's edge. Against 18 measured binding energies HSE06 missed by 0.21 eV on average and by at most 0.74, nearly always binding too strongly. Other functionals' values weren't checked against measurements. Levels in wide-gap oxides and nitrides are probably less sure, since they move with the share of exact exchange. The large cell moved about 95% of r²SCAN's levels and bindings by 0.09 eV or less, though it tends to move a layered host's further. Searching 61 defects again, with three times the random moves, found a lower state in HSE06 for 5 of them, by 0.2 to 0.5 eV, and at 7 of 183 stable charges.", "definitions": "The two parts are nearest neighbours of their kinds of site, and an interstitial lies beside its partner or on an atom beside it. A binding energy is the separate parts' energy less the pair's, so it's positive where they attract. At a fixed charge the parts share it in the cheapest way that their counted states allow, which may leave a hole (h⁺) or an electron (e⁻) to the crystal. At a given Fermi level each has its own stable charge, and electrons come and go at that level. A neutral defect is the lowest of its neutral state and its charged ones with their carriers given to the crystal, at the band's edge or self-trapped. Each charge has the lowest sites, shape and spin that were found for it, so a level may join states on unlike sites. Levels are thermodynamic. Stable charges, structures and unlabelled values are HSE06's. A level at or just beyond an edge is of a localised state, and may lie inside the real gap, above all where HSE06's is too narrow. Another functional's values are for the same charges, from its own valence band, and may lie outside its own gap. They're left out where no such state was obtained in it, or its lowest isn't counted. A state isn't counted if a carrier has over 30% of its weight spread on the far half of the atoms, so shallow, hydrogen-like levels are missing, and such a donor or acceptor shows as charged across the gap. Nor is one in which the host breaks down at an extreme charge, by joining its anions with more holes than the parts bring or by further atoms leaving their sites, though most that have a milder charge's shape do count, as do most pairs with v_O at +2. Such states weren't searched in full. A state's energy is its cell's less the perfect cell's, with its electrons exchanged at the valence band's top and no reservoir for its atoms. Its nearest atoms are in Å from its middle. An atom's moment is the spin in its share of the cell, which can be a neighbour's dangling bond's. A small v is a vacancy.", "notes_with_values_in_HSE06_unless_they_name_another_method": [], "band_gap_eV": {"HSE06": 3.37, "r2SCAN": 2.7}, "binding_energies": {"at_fixed_charge": [{"reaction": "Al_Zn(+1) + H_i(+1) → Al_Zn–H_i(+2)", "binding_eV": {"HSE06": -0.55, "r2SCAN": -0.54, "r2SCAN_in_the_large_cell": -0.55}}, {"reaction": "Al_Zn(+1) + H_i(-1) → Al_Zn–H_i(0)", "binding_eV": {"HSE06": 1.12, "r2SCAN": 1.08, "r2SCAN_in_the_large_cell": 1.08}}], "by_fermi_level_in_HSE06": [{"fermi_level": "the valence band's top", "reaction": "Al_Zn(+1) + H_i(+1) → Al_Zn–H_i(+2)", "binding_eV": {"HSE06": -0.55}}, {"fermi_level": "mid-gap", "reaction": "Al_Zn(+1) + H_i(+1) + 2 e⁻ → Al_Zn–H_i(0)", "binding_eV": {"HSE06": 0.09}}, {"fermi_level": "the conduction band's bottom", "reaction": "Al_Zn(+1) + H_i(-1) → Al_Zn–H_i(0)", "binding_eV": {"HSE06": 1.12}}], "between_neutral_defects_in_HSE06": {"binding_eV": {"HSE06": 2.81}, "with_their_carriers_in_the_crystal": ["Al_Zn(+1)"]}}, "stable_charges_in_HSE06": [2, 0], "charge_transition_levels": [{"transition": "(+2/0)", "above_valence_band_eV": {"HSE06": 1.37, "r2SCAN": 0.89, "r2SCAN_in_the_large_cell": 0.89}, "below_conduction_band_in_HSE06_eV": 2.01}], "levels_of_metastable_charges_between": [{"transition": "(+2/+1)", "above_valence_band_eV": {"HSE06": 2.11, "r2SCAN": 1.56}, "below_conduction_band_in_HSE06_eV": 1.26}, {"transition": "(+1/0)", "above_valence_band_eV": {"HSE06": 0.62, "r2SCAN": 0.22}, "below_conduction_band_in_HSE06_eV": 2.76}], "parts_alone": {"Al_Zn": {"stable_charges_in_HSE06": [1], "charge_transition_levels": []}, "H_i": {"stable_charges_in_HSE06": [1, -1], "charge_transition_levels": [{"transition": "(+1/-1)", "above_valence_band_eV": {"HSE06": 2.2, "r2SCAN": 1.7, "r2SCAN_in_the_large_cell": 1.7}, "below_conduction_band_in_HSE06_eV": 1.17}], "levels_of_metastable_charges_between": [{"transition": "(+1/0)", "above_valence_band_eV": {"HSE06": 2.72, "r2SCAN": 2.16, "r2SCAN_in_the_large_cell": 2.16}, "below_conduction_band_in_HSE06_eV": 0.65}, {"transition": "(0/-1)", "above_valence_band_eV": {"HSE06": 1.68, "r2SCAN": 1.24, "r2SCAN_in_the_large_cell": 1.24}, "below_conduction_band_in_HSE06_eV": 1.69}]}}, "states": [{"method": "HSE06", "charge": 2, "stable_for_fermi_levels_eV": [0.0, 1.37], "net_spin_μB": 0, "structure": "One Al lies on a 4-fold site of Zn, with 4 S at 2.23 to 2.32 Å and 1 H at 2.79 Å. One H lies between the sites, with 1 S at 1.34 Å. Those two atoms are 2.79 Å apart. Of the host's other atoms, these have drawn apart: S–Zn from 2.33 to 3.52 Å.", "energy_eV": {"HSE06": 2763.21}, "of_which_Kumagai_Oba_correction_eV": 0.56, "nearest_atoms": ["Al 0.97 0.96 -0.31", "H -0.97 -0.96 0.31", "S -0.27 -0.27 1.23", "Zn -2.35 -2.36 -0.69", "S 2.21 2.20 1.07", "S -0.47 2.14 -1.57", "S 2.15 -0.48 -1.57", "S -3.24 -0.52 -1.63", "S -0.50 -3.26 -1.63", "Zn -1.98 0.97 2.57", "Zn 0.98 -1.99 2.56"]}, {"method": "HSE06", "charge": 1, "stable_for_fermi_levels_eV": null, "net_spin_μB": 1, "structure": "One Al lies on a 4-fold site of Zn, with 1 H at 2.01 Å and 4 S at 2.28 to 2.30 Å. One H lies between the sites, with 1 Al at 2.01 Å, 3 Zn at 2.41 to 2.44 Å and 6 S at 2.56 to 2.86 Å. Those two atoms are 2.01 Å apart. Its largest moments, in μB, are 0.59 on H.", "energy_eV": {"HSE06": 2765.323}, "of_which_Kumagai_Oba_correction_eV": 0.141}, {"method": "HSE06", "charge": 0, "stable_for_fermi_levels_eV": [1.37, 3.37], "net_spin_μB": 0, "structure": "One Al lies 0.51 Å from a 4-fold site of Zn, with 1 H at 1.65 Å and 4 S at 2.31 to 2.54 Å. One H lies between the sites, with 1 Al at 1.65 Å, 3 Zn at 2.30 to 2.32 Å and 3 S at 2.72 Å. Those two atoms are 1.65 Å apart.", "energy_eV": {"HSE06": 2765.941}, "of_which_Kumagai_Oba_correction_eV": 0, "nearest_atoms": ["Al -0.48 -0.48 0.47", "H 0.48 0.48 -0.47", "Zn 1.86 -0.73 -1.86", "Zn 1.86 1.87 0.73", "S -2.24 0.58 -0.57", "S 0.57 0.57 2.24", "S 0.57 -2.24 -0.57", "Zn -0.74 1.87 -1.88", "S -1.94 -1.94 1.94", "S 3.31 0.57 -0.57", "S 0.57 3.31 -0.57", "S 0.57 0.57 -3.31"]}], "search": {"charges_tried": [-2, -1, 0, 1, 2, 3, 4], "r2SCAN_relaxations_in_the_small_cell": 309, "r2SCAN_relaxations_in_the_main_cell": 25, "HSE06_relaxations": 5}, "host_crystal": {"lattice": "relaxed in r²SCAN", "primitive_cell_Å": ["2.6945 -2.6945 0.0000", "-2.6945 0.0000 -2.6945", "2.6945 2.6945 0.0000"], "atoms_Å": ["Zn 0.0000 0.0000 0.0000", "S 1.3472 -1.3472 -1.3472"], "static_permittivity_in_r2SCAN_xx_yy_zz": [8.5, 8.5, 8.5], "supercells": {"small": {"atoms": 64, "nearest_image_Å": 10.8}, "main": {"atoms": 216, "nearest_image_Å": 16.2, "matrix": [[-3, 0, 3], [-3, 0, -3], [-3, -6, -3]], "k_point": [0.23, -0.23, -0.25]}, "large": {"atoms": 512, "nearest_image_Å": 21.6}}}, "run_times": ["search of many r²SCAN relaxations, four at a time, in the small cell, 11 runs (64 to 65 atoms): 599 to 1,515 s each on 16 vCPUs (AMD EPYC).", "r²SCAN relaxation, in the main cell, 26 runs: 4 to 13 s each on one H100.", "HSE06 band edges, in the primitive cell (2 atoms): 10 s on 32 vCPUs (AMD EPYC).", "r²SCAN band edges, in the primitive cell, 2 runs (2 atoms): 5 to 21 s each on 32 vCPUs (AMD EPYC).", "HSE06 relaxation, in the main cell, 6 runs: 10 to 23 s each on one H100.", "r²SCAN relaxation, in the large cell, 3 runs: 10 to 17 s each on one H100."]}